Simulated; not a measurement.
{"formula": "CrNb3Se6", "space_group": "P1", "property": "Bader charges", "method": {"name": "r²SCAN, with Bader's analysis of the density", "program": "our DFT code", "known_error": "In our tests on over 100 crystals, our DFT code's and VASP's mean charges of an element differed by 0.01 e in the median, and by about 0.3 e at most, in perchlorates, where our DFT code's match a calculation with all the electrons."}, "notes": ["Sites are numbered by element in the order of the structure's list, and are given only where an element's atoms differ by 0.05 e or more.", "A Bader charge is not an oxidation state: in a salt it's usually smaller, and in an alloy it also counts how the atoms share the space.", "Our own script averages the atoms' charges, and gives any maximum of the density on a bond between two like atoms of a non-metal or metalloid to those atoms.", "The remaining notes are on the crystal's structure and ground state.", "r²SCAN can choose the wrong magnetic order, or give one to a crystal that really has none."], "caution": "The crystal's structure or ground state is in some doubt; see the notes after the results.", "values": {"mean_charges_e": {"Cr": 1.2, "Nb": 1.4, "Se": -0.9}, "charges_of_unlike_sites_e": {"Se1": -0.96, "Se2": -0.89, "Se3": -0.83, "Se4": -0.9, "Se5": -0.89, "Se6": -0.95}, "mean_basin_volumes_Å3": {"Cr": 11.1, "Nb": 14.2, "Se": 26.1}}, "structure": {"cell": {"a": 6.202, "b": 6.216, "c": 7.168, "alpha": 89.89, "beta": 114.68, "gamma": 119.78}, "sites": [["Cr", "1a", 0, 0, 0], ["Nb", "1a", 0.4028, 0.2355, 0.5018], ["Nb", "1a", 0.663, 0.784, 0.4854], ["Nb", "1a", 0.9504, 0.5011, 0.4935], ["Se", "1a", 0.1778, 0.7688, 0.2535], ["Se", "1a", 0.1783, 0.9328, 0.7471], ["Se", "1a", 0.4914, 0.4192, 0.1976], ["Se", "1a", 0.497, 0.5992, 0.7543], ["Se", "1a", 0.843, 0.2492, 0.7558], ["Se", "1a", 0.8594, 0.0988, 0.2566]], "relaxed_in": "r²SCAN", "starting_structure": "a calculated one from the Alexandria database"}, "ground_state": {"method": "r²SCAN", "program": "our DFT code", "energy_above_hull_meV_per_atom": 80, "magnetic_order": "ferromagnetic"}, "notes_on_the_results": {"notes": ["The remaining notes are on the crystal's structure and ground state.", "The crystal lies 80 meV per atom above another structure of this formula, one from the Materials Project in space group P6_322.", "Calculated moments can open a gap as narrow as this crystal's in one that is really a metal, as r²SCAN's do in TaSe₂, though a real gap may also be wider."]}, "run_times": {"this_property": ["Our DFT code, r²SCAN single point with Bader charges (10 atoms, 224 k-points, spin-polarised): 55 s on 16 vCPUs (AMD EPYC)."]}}